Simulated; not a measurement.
{"formula": "La5Al2Bi", "space_group": "I4/mcm", "property": "Bader charges", "method": {"name": "r²SCAN, with Bader's analysis of the density", "program": "our DFT code", "known_error": "In our tests on over 100 crystals, our DFT code's and VASP's mean charges of an element differed by 0.01 e in the median, and by about 0.3 e at most, in perchlorates, where our DFT code's match a calculation with all the electrons."}, "notes": ["A Bader charge is not an oxidation state: in a salt it's usually smaller, and in an alloy it also counts how the atoms share the space.", "Our own script averages the atoms' charges, and gives any maximum of the density on a bond between two like atoms of a non-metal or metalloid to those atoms.", "Electrons between the atoms, as in an electride, count as an atom's unless the density has a maximum there.", "The values leave out spin–orbit coupling.", "The remaining notes are on the crystal's structure and ground state.", "r²SCAN can give a metal moments that are too large, or that the real one lacks, and can choose the wrong order."], "structure": {"cell": {"a": 8.491, "c": 14.35}, "sites": [["La", "4c", 0, 0, 0], ["La", "16l", 0.1709, 0.6709, 0.1464], ["Al", "8h", 0.383, 0.883, 0], ["Bi", "4a", 0, 0, 0.25]], "relaxed_in": "r²SCAN", "starting_structure": "a calculated one from the Alexandria database"}, "values": {"mean_charges_e": {"La": 0.97, "Al": -1.53, "Bi": -1.77}, "mean_basin_volumes_Å3": {"La": 29.5, "Al": 33.9, "Bi": 43.6}}, "ground_state": {"method": "r²SCAN", "program": "our DFT code", "energy_above_hull_meV_per_atom": 23, "magnetic_order": "ferromagnetic"}, "run_times": {"this_property": ["Our DFT code, r²SCAN single point with Bader charges (16 atoms, 200 k-points, spin-polarised): 84 s on 16 vCPUs (AMD EPYC)."]}}